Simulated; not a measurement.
{"formula": "Hg3AsS4Br", "space_group": "P6_3mc", "property": "relaxed structure and ground state", "method": {"name": "r²SCAN", "program": "VASP 6.6.1", "in_general": "The crystal is relaxed with density functional theory in VASP, a plane-wave PAW code, using r²SCAN, a meta-GGA functional, with spin. DFT starts from a learned potential's guess (PET-MAD or PET-OMat) where that lies near the starting structure, and from the starting structure too where the guess goes far. A few collinear magnetic orders are tried wherever a moment survives, and the relaxation keeps the starting symmetry unless such an order lowers it. All this is at 0 K, for perfectly ordered crystals, without zero-point energy, spin–orbit coupling, a Hubbard U or long-range dispersion forces. VASP gives the energies, forces and stresses, and our own optimiser moves the atoms and the cell, with the stress corrected for the finite cutoff."}, "structure": {"cell": {"a": 7.502, "c": 9.62}, "sites": [["Hg", "6c", 0.4959, 0.5041, 0], ["As", "2a", 0, 0, 0.0138], ["S", "2b", "1/3", "2/3", 0.133], ["S", "6c", 0.1491, 0.8509, 0.3879], ["Br", "2b", "1/3", "2/3", 0.7178]], "relaxed_in": "r²SCAN", "starting_structure": "a measured one from the Crystallography Open Database", "before_relaxation": {"space_group": "P6_3mc", "cell": {"a": 7.43, "c": 9.364}, "sites": [["Hg", "6c", 0.4954, 0.5046, 0], ["As", "2a", 0, 0, 0.018], ["S", "2b", "1/3", "2/3", 0.137], ["S", "6c", 0.1488, 0.8512, 0.3852], ["Br", "2b", "1/3", "2/3", 0.7216]]}}, "values": {"volume_Å3_per_atom": 26.05, "density_g_per_cm3": 6.27, "formation_energy_eV_per_atom": -0.287, "cohesive_energy_eV_per_atom": 2.2, "band_gap_eV": 1.8, "least_direct_gap_eV": 2.01, "magnetic_order": "none"}, "measured": ["Measured at an unlisted temperature: a = 7.430 Å and c = 9.364 Å (Inorganic Chemistry, 2000; COD 4321634). The relaxed volume is 4.7% larger. In the measured cell, the relaxed fractional coordinates put every atom within 0.04 Å of its measured place."], "notes_on_the_results": {"notes": ["Relaxed Hg₃AsS₄Br: space group P6_3mc, 18 atoms in the primitive cell, 26.05 Å³ per atom, 6.27 g/cm³", "Neighbours: Hg has 3 S (1 at 2.47 and 2 at 2.55 Å) and 2 Br at 3.05 and 3.44 Å. As has 3 S at 2.28 Å [AsS₃ trigonal pyramid]. S1 has 3 Hg at 2.47 Å. S2 has 1 As at 2.28 Å and 2 Hg at 2.55 Å. Br has 6 Hg (3 at 3.05 and 3 at 3.44 Å). The shortest Hg–Hg distance is 3.66 Å and Hg–As 3.75 Å.", "Formation energy: −0.287 eV per atom, from solid Hg (space group R-3m), black As (space group Cmce, not its usual form), orthorhombic S₈ (space group Fddd) and solid Br₂ (space group Cmce).", "Magnetism: no moments survive from a start with parallel spins.", "Band gap (r²SCAN): 1.80 eV, indirect, from a point near k = (0.28, 0.17, 0) to a point near k = (0, 0, 0.13). The least direct gap is 2.01 eV, at Γ. Here k is in the reciprocal axes of the conventional cell."]}, "run_times": {"this_calculation": ["The learned potential PET-MAD, first guess at the structure, which DFT may not use (18 atoms): 10 s on 4 vCPUs (AMD EPYC).", "VASP, r²SCAN single point (18 atoms, 18 k-points, spin-polarised, light settings): 6.9 min on 4 vCPUs (AMD EPYC).", "The learned potential PET-OMat, finite-difference Hessian to precondition DFT's relaxation, 2 runs (18 atoms): 10 to 14 s each on 4 vCPUs (AMD EPYC).", "VASP, r²SCAN relaxation, 2 runs (18 atoms): 5.5 min (18 k-points, 4 steps) and 7.5 min (48 k-points, 5 steps) on 16 vCPUs.", "VASP, r²SCAN single point with band energies (18 atoms, 3×3×3 k-mesh, bands at 57 k-points): 7.9 min on 16 vCPUs (Intel Xeon).", "Together these used 6.0 vCPU-hours."]}}